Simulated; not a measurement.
{"material": "amorphous SiO₂/largely crystalline HfO₂ with an oxide layer of 75% Ti and 25% Mo", "family": "dipole layers between amorphous silica and largely crystalline hafnia", "design": {"dopant": "Ti", "codopant": "Mo", "share": 25}, "added_cations_1e14_per_cm2": {"Mo": 1.81, "Ti": 5.44}, "method": "Learned potentials made this structure. NEP89 quenched the two films, and PET-MAD relaxed them, and then, with every mass set to 25 u, melted the middle of the stack at 5000 K, held it at 3200 K for 4.5 ps, cooled it to 1400 K in 9 ps and then to 100 K, and relaxed it. r²SCAN at 500 eV (PAW, Γ point, dipole correction) then relaxed it for up to 12 steps, towards 0.12 eV/Å. Atoms tagged 0 stayed where the potentials put them, and those tagged 2 moved as one body. The undoped stacks' and crystalline oxides' values were calculated beforehand in the DFT code, with the same PAW files. A threshold shift is the vacuum step of a blank, which is the same stack with a layer of HfO₂, less this stack's.", "check_against_measurements": "This method missed its check: for six elements, differences between mean shifts were 0.32 V off, where 0.25 was allowed and predicting no change gives 0.44. That supports a large change's direction, and not its size. The other quantities are unchecked. No measured shift was compared for Mo. Measured with Ti alone, in other stacks: about +0.25 V for 1 nm of its oxide (Maeng et al., Applied Physics Letters 96, 082905, 2010).", "limits": "There is no silicon channel, gate metal or fixed charge, and the layer was put at the interface by hand. The potentials have no explicit long-range electrostatics. PET-MAD's energies favour large dipoles more than r²SCAN's do, so it probably exaggerates differences between layers. The slab's free faces can set its gap. The melt's height is fixed by an assumed volume for each oxide, which the added thickness mostly repeats.", "note": "This is one small glass. Its step scatters from glass to glass by 0.6 to 1.2 V, depending on the layer, so only the mean of many is a prediction. A state's shares are as the DFT code divides it among the atoms, and another division would give other shares.", "zero_of_the_shifts": "The blank only adds HfO₂ to HfO₂, which should shift nothing, yet its vacuum step lies 0.26 ± 0.05 V from that of the stack with no layer, for an unknown cause. So the zero of these shifts is unsure by about that much, and those from the blank were mostly more negative than the measured ones. This layer's mean shift is negative from the blank and positive from the stack with no layer, so the calculation doesn't show which way it moves a threshold.", "threshold_shift_of_all_cells_V": {"mean": -0.128, "standard_error": 0.061, "cells": 125, "mean_from_the_stack_with_no_layer": 0.131}, "r2SCAN": {"vacuum_step_hafnia_less_silica_eV": -2.111, "slab_gap_eV": 3.336, "highest_filled_state_shares": {"O": 0.95, "Si": 0.0, "Hf": 0.02, "Ti": 0.02, "Mo": 0.0}, "lowest_empty_state_shares": {"O": 0.35, "Si": 0.01, "Hf": 0.04, "Ti": 0.06, "Mo": 0.54}, "threshold_shift_V": 0.451, "largest_force_left_eV_per_angstrom": 0.105, "dopants": {"Mo": {"effective_coordination_number": 4.33, "oxygen_bond_angstrom": 1.797, "share_of_its_oxygens_on_Si": 0.11, "share_of_its_oxygens_on_Hf": 0.33}, "Ti": {"effective_coordination_number": 4.33, "oxygen_bond_angstrom": 1.858, "share_of_its_oxygens_on_Si": 0.22, "share_of_its_oxygens_on_Hf": 0.48}}, "Si_O_Si_bridges": 45, "oxygens_on_one_Si": 6, "O_O_bonds": 0}, "structure_from_the_learned_potentials": {"cell_angstrom": [10.5, 10.5, 29.0], "elements": "O O O O O O Si O O O O Si O Si O O O O O O Si Si O O O Si O O Si Si O O Si O O O Si Si O O O Si O Si O Si O O O O O Si Si Si O O Si Si O Si O Si O Si O O O Si O O O Si O Hf Hf O O Hf O Hf Hf O O Hf O O Hf O O O O O Hf Hf Hf O O O O O O Hf O Hf O O O Hf O Hf O Hf Hf Hf O O Hf O O O O O O Hf O O O O O O O O Hf O O O Hf Hf O O Hf Hf O O O Ti O Mo O O Ti Ti O O O O O O Ti Mo Ti O O O O O Ti O O O", "tags": "01110010100100101010101110010100001011001011010001100111001001001101110112221122112222222111111122212222122211122111112121111222112112212122211111111111111111111111111111", "positions_angstrom": [[5.513, 0.102, 5.323], [9.779, 0.544, 9.635], [10.351, 6.451, 11.866], [6.136, 7.196, 10.026], [1.048, 9.253, 6.086], [4.401, 6.578, 8.211], [4.411, 3.69, 9.49], [0.268, 1.223, 5.281], [5.013, 0.628, 12.181], [9.171, 1.807, 7.268], [7.974, 6.078, 5.153], [4.711, 2.228, 12.1], [6.774, 4.021, 6.132], [9.333, 6.546, 7.895], [7.63, 0.778, 11.991], [2.059, 8.61, 8.4], [9.275, 8.674, 10.941], [5.366, 3.629, 8.213], [9.411, 6.581, 9.459], [2.837, 3.448, 8.773], [4.99, 7.794, 9.111], [8.251, 4.642, 5.932], [5.169, 4.856, 10.453], [7.818, 6.116, 11.411], [6.043, 2.982, 12.659], [6.03, 10.327, 8.337], [4.247, 4.987, 6.169], [6.334, 0.037, 9.901], [10.263, 1.562, 8.42], [2.343, 8.535, 9.994], [8.074, 7.434, 7.34], [4.642, 2.486, 5.914], [9.298, 1.867, 5.647], [9.106, 3.44, 5.21], [1.088, 2.954, 14.006], [2.879, 0.58, 5.822], [6.33, 10.408, 11.523], [1.314, 5.955, 11.397], [4.71, 0.629, 7.796], [7.489, 8.835, 5.226], [3.477, 2.753, 13.001], [4.408, 0.924, 6.206], [2.178, 7.222, 10.926], [1.992, 3.377, 12.737], [7.22, 0.104, 7.283], [6.178, 6.007, 11.097], [5.75, 8.758, 8.1], [9.016, 5.047, 7.321], [2.831, 7.26, 6.266], [1.606, 2.82, 11.234], [1.327, 9.628, 10.576], [1.318, 0.357, 6.202], [1.547, 7.996, 6.992], [1.509, 3.537, 9.762], [1.977, 5.018, 12.555], [1.225, 5.092, 10.032], [7.268, 7.373, 5.907], [4.265, 6.544, 6.589], [6.412, 8.927, 12.148], [5.257, 3.793, 6.6], [1.049, 0.831, 7.739], [5.945, 7.831, 13.27], [5.643, 7.14, 5.946], [7.098, 10.354, 5.671], [4.451, 2.454, 10.52], [3.965, 8.686, 10.016], [0.276, 7.023, 7.275], [10.255, 10.025, 10.83], [5.576, 6.424, 12.533], [0.218, 2.97, 9.013], [8.124, 0.929, 5.009], [9.126, 7.021, 10.97], [2.15, 1.958, 20.044], [0.439, 1.888, 23.56], [0.44, 7.142, 23.558], [5.692, 3.041, 23.982], [7.338, 2.188, 18.131], [5.624, 9.156, 18.194], [9.193, 8.292, 23.983], [9.19, 9.727, 22.454], [0.402, 0.697, 19.778], [7.586, 4.655, 18.336], [2.184, 8.29, 23.984], [7.439, 7.144, 23.563], [7.439, 0.638, 21.974], [3.939, 0.638, 21.971], [2.19, 4.476, 22.461], [5.69, 8.292, 23.991], [9.19, 5.85, 23.932], [5.704, 5.108, 20.161], [5.714, 0.521, 16.957], [0.438, 4.493, 18.429], [3.781, 6.023, 19.805], [2.306, 8.79, 18.53], [7.458, 0.991, 19.909], [9.286, 7.337, 16.858], [7.443, 3.364, 22.167], [3.94, 5.889, 21.976], [0.443, 5.881, 21.979], [9.172, 10.013, 20.324], [0.441, 3.355, 22.169], [3.939, 7.14, 23.563], [5.687, 0.6, 23.928], [2.188, 9.725, 22.453], [7.166, 1.275, 14.768], [0.44, 8.605, 22.16], [2.192, 5.848, 23.933], [5.691, 4.481, 22.457], [10.176, 3.968, 16.099], [3.977, 0.91, 19.93], [2.455, 2.65, 16.449], [5.689, 9.729, 22.459], [9.193, 4.479, 22.46], [7.617, 6.025, 19.785], [4.251, 7.765, 18.946], [9.264, 2.022, 19.804], [9.241, 3.146, 18.062], [5.65, 10.068, 20.214], [2.188, 3.037, 23.989], [9.153, 4.744, 20.403], [3.94, 3.363, 22.172], [9.858, 8.742, 14.166], [2.202, 4.677, 20.343], [5.76, 3.581, 18.501], [5.742, 2.207, 20.111], [9.188, 0.598, 23.927], [3.94, 8.612, 22.174], [0.439, 0.631, 21.975], [4.032, 2.235, 18.362], [9.408, 7.178, 19.621], [7.438, 5.89, 21.979], [2.192, 9.929, 20.315], [8.978, 8.697, 18.292], [9.19, 3.04, 23.986], [5.688, 5.85, 23.931], [7.047, 7.691, 14.427], [7.44, 1.894, 23.556], [0.365, 5.808, 19.9], [7.439, 8.612, 22.172], [2.188, 0.595, 23.925], [3.939, 1.89, 23.557], [2.166, 3.316, 18.544], [1.898, 7.066, 19.462], [0.39, 9.605, 18.396], [2.161, 9.124, 13.877], [7.507, 2.087, 13.229], [4.504, 8.29, 13.851], [3.553, 9.112, 15.214], [9.152, 1.808, 16.507], [7.524, 10.184, 18.39], [4.344, 1.758, 16.548], [8.678, 7.961, 15.258], [3.75, 0.362, 15.239], [3.744, 10.204, 18.302], [0.722, 0.575, 15.26], [2.369, 8.525, 16.484], [8.84, 3.398, 13.378], [4.941, 8.631, 16.325], [0.793, 2.275, 15.754], [9.016, 4.556, 14.8], [7.605, 0.784, 16.506], [9.38, 6.197, 14.378], [8.317, 9.567, 16.257], [10.388, 0.227, 12.287], [7.505, 4.59, 15.534], [7.042, 7.694, 18.733], [0.57, 9.972, 13.822], [0.598, 1.992, 18.035], [5.364, 3.154, 16.477], [3.866, 4.714, 18.339]]}, "structure_after_r2SCAN": {"cell_angstrom": [10.5, 10.5, 29.0], "elements": "O O O O O O Si O O O O Si O Si O O O O O O Si Si O O O Si O O Si Si O O Si O O O Si Si O O O Si O Si O Si O O O O O Si Si Si O O Si Si O Si O Si O Si O O O Si O O O Si O Hf Hf O O Hf O Hf Hf O O Hf O O Hf O O O O O Hf Hf Hf O O O O O O Hf O Hf O O O Hf O Hf O Hf Hf Hf O O Hf O O O O O O Hf O O O O O O O O Hf O O O Hf Hf O O Hf Hf O O O Ti O Mo O O Ti Ti O O O O O O Ti Mo Ti O O O O O Ti O O O", "tags": "01110010100100101010101110010100001011001011010001100111001001001101110112221122112222222111111122212222122211122111112121111222112112212122211111111111111111111111111111", "positions_angstrom": [[5.513, 0.102, 5.323], [9.741, 0.544, 9.605], [10.322, 6.448, 11.846], [6.097, 7.242, 10.053], [1.048, 9.253, 6.086], [4.401, 6.578, 8.211], [4.4, 3.716, 9.48], [0.268, 1.223, 5.281], [4.959, 0.697, 12.215], [9.171, 1.807, 7.268], [7.974, 6.078, 5.153], [4.635, 2.287, 12.095], [6.774, 4.021, 6.132], [9.333, 6.546, 7.895], [7.563, 0.878, 11.965], [2.059, 8.61, 8.4], [9.25, 8.698, 10.96], [5.366, 3.629, 8.213], [9.378, 6.601, 9.461], [2.837, 3.448, 8.773], [4.963, 7.814, 9.108], [8.251, 4.642, 5.932], [5.141, 4.893, 10.458], [7.775, 6.146, 11.425], [5.95, 3.111, 12.6], [6.03, 10.327, 8.337], [4.247, 4.987, 6.169], [6.277, 0.053, 9.911], [10.263, 1.562, 8.42], [2.324, 8.578, 9.992], [8.074, 7.434, 7.34], [4.642, 2.486, 5.914], [9.298, 1.867, 5.647], [9.106, 3.44, 5.21], [0.962, 3.05, 13.923], [2.879, 0.58, 5.822], [6.269, 10.48, 11.531], [1.291, 5.991, 11.357], [4.71, 0.629, 7.796], [7.489, 8.835, 5.226], [3.403, 2.798, 13.005], [4.408, 0.924, 6.206], [2.15, 7.267, 10.919], [1.936, 3.443, 12.698], [7.22, 0.104, 7.283], [6.131, 6.055, 11.12], [5.75, 8.758, 8.1], [9.016, 5.047, 7.321], [2.831, 7.26, 6.266], [1.573, 2.867, 11.209], [1.29, 9.66, 10.57], [1.318, 0.357, 6.202], [1.547, 7.996, 6.992], [1.498, 3.568, 9.731], [1.972, 5.074, 12.516], [1.219, 5.128, 9.991], [7.268, 7.373, 5.907], [4.265, 6.544, 6.589], [6.341, 9.006, 12.17], [5.257, 3.793, 6.6], [1.049, 0.831, 7.739], [5.799, 7.937, 13.279], [5.643, 7.14, 5.946], [7.098, 10.354, 5.671], [4.416, 2.484, 10.513], [3.946, 8.722, 10.01], [0.276, 7.023, 7.275], [10.218, 10.053, 10.816], [5.514, 6.507, 12.547], [0.209, 2.979, 8.998], [8.124, 0.929, 5.009], [9.091, 7.043, 10.972], [1.933, 2.408, 19.944], [0.219, 2.363, 23.461], [0.22, 7.618, 23.459], [5.472, 3.516, 23.883], [7.124, 2.609, 18.016], [5.429, 9.561, 18.123], [8.974, 8.767, 23.884], [8.971, 10.203, 22.355], [0.194, 1.128, 19.675], [7.376, 5.077, 18.234], [1.965, 8.765, 23.885], [7.219, 7.619, 23.464], [7.219, 1.114, 21.875], [3.719, 1.113, 21.873], [1.97, 4.952, 22.362], [5.47, 8.767, 23.892], [8.97, 6.325, 23.833], [5.481, 5.539, 20.055], [5.529, 0.902, 16.921], [0.211, 4.891, 18.33], [3.561, 6.448, 19.687], [2.094, 9.213, 18.416], [7.251, 1.436, 19.803], [9.132, 7.664, 16.84], [7.223, 3.84, 22.068], [3.72, 6.365, 21.877], [0.223, 6.356, 21.88], [8.966, 10.466, 20.241], [0.221, 3.83, 22.07], [3.719, 7.616, 23.464], [5.467, 1.076, 23.829], [1.969, 10.2, 22.354], [7.017, 1.506, 14.688], [0.22, 9.08, 22.061], [1.972, 6.323, 23.834], [5.471, 4.956, 22.358], [10.025, 4.252, 15.965], [3.755, 1.34, 19.823], [2.262, 2.956, 16.374], [5.469, 10.204, 22.36], [8.974, 4.954, 22.362], [7.401, 6.442, 19.685], [4.031, 8.221, 18.9], [9.057, 2.463, 19.684], [9.027, 3.553, 17.932], [5.443, 10.522, 20.121], [1.968, 3.512, 23.891], [8.938, 5.177, 20.311], [3.72, 3.838, 22.073], [9.727, 8.956, 14.161], [1.986, 5.115, 20.236], [5.543, 3.992, 18.375], [5.539, 2.656, 20.007], [8.969, 1.073, 23.828], [3.721, 9.087, 22.075], [0.219, 1.106, 21.876], [3.827, 2.664, 18.283], [9.196, 7.603, 19.558], [7.219, 6.366, 21.88], [1.984, 10.373, 20.215], [8.788, 9.095, 18.213], [8.97, 3.515, 23.888], [5.468, 6.325, 23.832], [6.85, 7.846, 14.49], [7.22, 2.37, 23.457], [0.15, 6.223, 19.794], [7.219, 9.087, 22.073], [1.968, 1.071, 23.826], [3.719, 2.366, 23.458], [1.96, 3.736, 18.424], [1.677, 7.466, 19.291], [0.183, 10.024, 18.311], [2.038, 9.402, 13.803], [7.432, 2.25, 13.133], [4.343, 8.416, 13.818], [3.441, 9.369, 15.137], [8.966, 2.12, 16.456], [7.35, 10.596, 18.313], [4.119, 2.087, 16.462], [8.5, 8.23, 15.24], [3.639, 0.624, 15.157], [3.524, 10.644, 18.191], [0.536, 0.782, 15.303], [2.235, 8.836, 16.41], [8.736, 3.595, 13.277], [4.826, 8.962, 16.277], [0.599, 2.505, 15.7], [8.839, 4.796, 14.671], [7.414, 1.109, 16.44], [9.157, 6.457, 14.302], [8.091, 9.861, 16.189], [10.31, 0.343, 12.232], [7.337, 4.782, 15.429], [6.845, 8.116, 18.659], [0.44, 10.196, 13.825], [0.398, 2.388, 17.939], [5.126, 3.486, 16.358], [3.647, 5.15, 18.215]]}, "run_times": ["melt and quench of 2 cells with the learned potential PET-MAD, 64 runs (170 atoms): 2,052 to 5,872 s each on 4 vCPUs (AMD EPYC, Intel Xeon).", "r²SCAN relaxation, 127 runs (170 atoms): 117 to 719 s each on 16 vCPUs (AMD EPYC, Intel Xeon).", "HSE06 single point, 4 runs (170 atoms): 478 to 1,026 s each on 16 vCPUs (AMD EPYC, Intel Xeon)."]}